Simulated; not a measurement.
{"formula": "ScMo5", "space_group": "C2/m", "property": "orbital make-up of the electronic states", "method": {"name": "r²SCAN, with Löwdin's projections of the states", "program": "our DFT code", "known_error": "In our tests on 61 crystals, our DFT code and VASP agreed within 0.05 eV on a centre and 1 point on a share nine times in ten, but another choice of orbitals often changes a share by 10 to 60% of itself, and typically moves a centre by 0.1 eV, or by 0.3 for an early metal's d and 0.7 for a metal's p."}, "notes": ["Our DFT code projects the states on free atoms' orbitals, made orthogonal by Löwdin's method, and our own script averages over energy, so counts and shares are approximate.", "A shell's centre is the mean energy of the middle 80% of its filled states, over all its element's atoms, and its marks are the means around their 10% and 90% points. Its count includes its share of the bonds, so a formally empty shell has one too.", "Energies are from the Fermi level, and states are counted down to −17 eV. A shell may have gaps between its marks, so its centre is a mean and needn't be a level. Weight in a distant band can pull a mark far out, and the centre too.", "Densities of states are of both spins, and are converged to about 5%, except beside narrow peaks and in dips. Those at the Fermi level are averaged over about 0.1 eV, so beside a steep edge they take in its tail.", "The rest of the states lies in shells that aren't named, such as most elements' outer s, or in no orbital, as between the atoms. Most metals' empty p shells aren't projected on, so their neighbours' counts and shares take in part of that weight.", "The d shell of Sc is wide enough to take in part of the neighbours' states, so its weight in the filled states and at the Fermi level can be too high."], "caution": "The crystal's structure or ground state is in some doubt; see the notes after the results.", "values": {"filled_shells": {"Sc 3d": {"electrons_per_atom": 1.9, "centre_eV": -1.68, "lower_mark_eV": -3.7, "upper_mark_eV": -0.3}, "Mo 4d": {"electrons_per_atom": 5.2, "centre_eV": -2.34, "lower_mark_eV": -4.1, "upper_mark_eV": -0.7}}, "states_at_the_fermi_level_per_eV_per_atom": 0.64, "mean_states_per_eV_per_atom_in_ranges_from_the_fermi_level": {"−1.5 to 0 eV": 1.08, "−0.3 to 0 eV": 0.73, "0 to 0.3 eV": 0.6, "0 to 1.5 eV": 0.65}, "shares_at_the_fermi_level_percent": {"Mo 4d": 66, "Sc 3d": 15, "the rest": 19}, "states_at_the_fermi_level_per_eV_per_atom_of_its_element": {"Sc 3d": 0.57, "Mo 4d": 0.51}}, "structure": {"cell": {"a": 10.158, "b": 3.178, "c": 6.367, "beta": 108.51}, "sites": [["Sc", "2a", 0, 0, 0], ["Mo", "2c", 0, 0, 0.5], ["Mo", "4i", 0.3266, 0, 0.1699], ["Mo", "4i", 0.3266, 0, 0.6558]], "relaxed_in": "r²SCAN", "starting_structure": "a calculated one from the Alexandria database"}, "ground_state": {"method": "r²SCAN", "program": "our DFT code", "energy_above_hull_meV_per_atom": 43, "magnetic_order": "none"}, "notes_on_the_results": {"notes": ["Within 1.5 eV of the Fermi level the density of states, per eV and atom and averaged over about 0.1 eV, is highest (1.31) at −1.15 eV. Within 1.5 eV of the Fermi level it is lowest (0.52) at +0.70 eV.", "The remaining notes are on the crystal's structure and ground state.", "Another structure of this formula, one from Alexandria in space group Cmmm, lies 21 meV per atom below the crystal."]}, "run_times": {"this_property": ["Our DFT code, r²SCAN single point with density of states (6 atoms, 864 k-points, 5,324-point k-mesh for the density of states): 36 s on 16 vCPUs (AMD EPYC)."]}}